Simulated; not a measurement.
{"title": "an adsorbed AlI₂ taking I from the terrace, and leaving as AlI₃, on Al(111) with 4 I on the cell's terrace", "sort": "a metal adatom's uptake of a ligand, and its desorption", "process": "chemical etching, by neutral molecules or atoms in a vacuum, with no ions, light or solvent", "equation": "*AlI₂ + *I → AlI₃(g)", "notation": "A star marks an atom or group that is bound to the metal, and (g) one molecule in the gas. The adatom is written with every ligand that touches it, whether or not that also touches the terrace.", "surface": "Al(111), with one Al adatom as *AlI₂, and 4 further I on the terrace in each cell (3.6 per nm²). A learned potential relaxed 240 arrangements, and DFT 3 of the lowest that have just those ligands on the adatom, a further I near it and a whole terrace. The lowest that kept those ligands and the terrace in DFT is used, and another form may be lower.", "series": [{"series": "A metal's adatom takes a ligand from the terrace and desorbs (the element that it takes: I; the atoms of that element that it already has: 2; its other ligands, which are O atoms: 0; the atoms of that element on the cell's terrace: 4)", "what_changes": "the metal and its face", "here": "Al on Al(111)"}, {"series": "A metal's adatom takes a ligand from the terrace and desorbs (the metal and its face: Al on Al(111); the atoms of that element that it already has: 2; its other ligands, which are O atoms: 0; the atoms of that element on the cell's terrace: 4)", "what_changes": "the element that it takes", "here": "I"}, {"series": "A metal's adatom takes a ligand from the terrace and desorbs (the metal and its face: Al on Al(111); the element that it takes: I; its other ligands, which are O atoms: 0; the atoms of that element on the cell's terrace: 4)", "what_changes": "the atoms of that element that it already has", "here": 2}, {"series": "A metal's adatom takes a ligand from the terrace and desorbs (the metal and its face: Al on Al(111); the element that it takes: I; the atoms of that element that it already has: 2; its other ligands, which are O atoms: 0)", "what_changes": "the atoms of that element on the cell's terrace", "here": 4}], "method": {"slab": "The slab was cut from the bulk crystal, with 4 atomic layers. The lowest 2 are held at the bulk's places. For this record DFT relaxed all but the 32 held atoms of the slab's 71 (Al₆₅I₆), in a periodic cell of 11.28 by 11.28 Å at 120° (1.10 nm²) that is 22.5 Å high.", "dft": "Plane-wave PAW DFT, with a cutoff of 510 eV (around which the plane waves fade out), a 3×3 mesh of k-points centred on Γ, Gaussian smearing of 0.2 eV and a dipole correction. Each gas is one molecule in a box, at the same cutoff. Structures were converged on r²SCAN+rVV10's own forces, to 0.03 eV/Å unless a doubt says otherwise, by our optimiser, in which a learned potential only chooses the next point. Each energy is then a single point with a search for lower electronic states, magnetic ones included. The values in rev-vdW-DF2 and RPBE are such single points on r²SCAN+rVV10's structures, and not those methods' own minima or saddles. RPBE has no dispersion term, so can put a state that dispersion binds, as it does a large adsorbed molecule, far too high.", "search": "Paths were searched with the potential PET-MAD (PET-MAD-S 1.6, learned from r²SCAN without spin), with D3(BJ) added. From 4 choices of reacting atoms it relaxed 380 poses with the bonds half made, tried to climb from 8 of them to saddles, and drove the bonds from 40 other starts, and found 38 paths, repeats included. The choices were of these sorts: with I pulled along the terrace; with I pulled off the terrace. 2 of the lowest paths were then tried in DFT. The record gives the lowest, preferring those without side reactions. Each saddle has a negative curvature in DFT, and was followed down on both sides. A lower path, or another reaction altogether, may exist. Beside those counts, a second search from 48 new starts, with another learned potential, offered DFT no further path.", "zero_point_terms": "They are harmonic, from the vibrations of 8 atoms at and around the reacting bonds, with all the others held.", "warnings": "The optimiser's points go through the program's interface for dynamics, which can warn of a trajectory's energy whenever the search jumps to an unrelated structure. A real change of electronic state at a given structure shows against its single point, and is then listed as a doubt."}, "known_errors": ["This sort of step hasn't been checked against measurements. In a related check of 14 measured bonds of H, O, Cl and I atoms to metals, r²SCAN+rVV10 overbound by a mean 12% (28% in the four with a halogen), where RPBE erred by 5%.", "In 25 such steps whose site and path were searched again, from other seeds and harder, the barrier moved by a mean 0.09 eV (16%). It fell by 0.1 to 0.2 eV in four, and rose by 0.1 to 0.5 eV in six. ", "Energies are electronic ones, extrapolated to no smearing, with no zero-point, thermal or entropy terms and no spin–orbit coupling. They hold for this slab and coverage, and the slab's size wasn't varied for this case.", "The adatom stands for one that a step edge, an ion or earlier etching has supplied, and the cost of making it isn't included. Real metals often etch through a thicker reacted layer, or as dimers and trimers, which weren't calculated."], "doubts": ["Some of these results are doubtful; see the notes after them."], "reacting_bonds": {"mechanism_searched": "The adatom binds one more I, which may also stay bound to the terrace. The path ends at the adsorbed AlI₃, if that has a minimum, and the desorption is then given only as an energy.", "bonds_to_form": ["Al65–I68"], "bonds_free_to_break_or_stay": ["Al63–I68"]}, "outcome": "One saddle was found on the path. The step's largest rise is from the path's end to the products apart. At the path's end the new ligand is on 1 terrace atom.", "values": [{"quantity": "barrier", "definition": "The energy of the saddle less that of the surface before the step.", "eV": {"r²SCAN+rVV10": 0.01, "rev-vdW-DF2": -0.01, "RPBE": 0.0}, "agreement": "The slab's 2 methods with dispersion lie on both sides of zero, and span 0.02 eV.", "zero_point_term_to_add_eV": {"r²SCAN+rVV10": -0.01}}, {"quantity": "reverse barrier", "definition": "The energy of the saddle less that of the path's end.", "eV": {"r²SCAN+rVV10": 0.33, "rev-vdW-DF2": 0.32, "RPBE": 0.25}, "agreement": "The slab's 2 methods with dispersion span 0.01 eV, or 3% of r²SCAN+rVV10's value.", "zero_point_term_to_add_eV": {"r²SCAN+rVV10": -0.01}}, {"quantity": "largest rise", "definition": "Each method's own largest rise from one state to a later one, between the reactants and the products, among the states that it calculated. In r²SCAN+rVV10 it's from the path's end to the products apart.", "eV": {"r²SCAN+rVV10": 1.82, "rev-vdW-DF2": 1.87, "RPBE": 0.21}, "agreement": "The slab's 2 methods with dispersion span 0.05 eV, or 3% of r²SCAN+rVV10's value.", "zero_point_term_to_add_eV": {"r²SCAN+rVV10": -0.01}}, {"quantity": "reaction energy", "definition": "The energy of the products apart less that of the surface before the step. It's negative where the step releases energy. The surface after is the lowest of 6 relaxed forms.", "eV": {"r²SCAN+rVV10": 1.5, "rev-vdW-DF2": 1.55, "RPBE": -0.04}, "agreement": "The slab's 2 methods with dispersion agree on the sign, and span 0.05 eV, or 3% of r²SCAN+rVV10's value. RPBE, without dispersion, has the opposite sign to r²SCAN+rVV10.", "zero_point_term_to_add_eV": {"r²SCAN+rVV10": 0.0}}, {"quantity": "reaction energy before anything leaves", "definition": "The energy of the path's end less that of the surface before the step. The path's end may not be the adsorbed product's lowest form.", "eV": {"r²SCAN+rVV10": -0.32, "rev-vdW-DF2": -0.32, "RPBE": -0.26}, "agreement": "The slab's 2 methods with dispersion agree on the sign, and span 0.00 eV, or 0% of r²SCAN+rVV10's value. RPBE, without dispersion, has the same sign as r²SCAN+rVV10.", "zero_point_term_to_add_eV": {"r²SCAN+rVV10": 0.0}}, {"quantity": "desorption energy of what leaves", "definition": "The energy of the products apart less that of the path's end. It includes the surface's relaxation afterwards, and no barrier to it was searched for. The path's end may not be the adsorbed product's lowest form.", "eV": {"r²SCAN+rVV10": 1.82, "rev-vdW-DF2": 1.87, "RPBE": 0.21}, "agreement": "The slab's 2 methods with dispersion agree on the sign, and span 0.05 eV, or 3% of r²SCAN+rVV10's value. RPBE, without dispersion, has the same sign as r²SCAN+rVV10.", "zero_point_term_to_add_eV": {"r²SCAN+rVV10": -0.01}}], "rate_constants": {"about": "log₁₀ of rates in s⁻¹ over one saddle at one site, by harmonic transition-state theory. Each takes its method's energies, and r²SCAN+rVV10's quantum vibrations of the atoms that the zero-point terms cover, with those under 50 cm⁻¹ raised to that. The spread is that of the methods with dispersion. It isn't the whole error, since tunnelling, other paths, anharmonic motion and the other atoms' entropy are left out. None is given where a barrier is too low for the theory, or from a molecule that the method binds by under 3kT. They haven't been checked against measurements, and aren't rates of growth or etching.", "tables": [{"of": "Backwards from the path's end over the saddle.", "rates": [{"celsius": 25, "log10_per_second": {"r²SCAN+rVV10": 7.1, "rev-vdW-DF2": 7.4, "RPBE": 8.4}, "spread_in_decades": 0.3}, {"celsius": 250, "log10_per_second": {"r²SCAN+rVV10": 9.5, "rev-vdW-DF2": 9.6, "RPBE": 10.2}, "spread_in_decades": 0.1}, {"celsius": 600, "log10_per_second": {"r²SCAN+rVV10": 10.8, "rev-vdW-DF2": 10.8, "RPBE": null}, "spread_in_decades": 0.0}]}]}, "notes": ["In the surface after the step the other adsorbed I atoms are in the lowest arrangement that was relaxed for this record, so the energies to the gas include their rearranging.", "A separate search found no form of the adsorbed product that lies more than 0.05 eV below the path's end in r²SCAN+rVV10."], "states": {"about": "All of these are r²SCAN+rVV10's, unless a key names another method. An atom's number is its place in the cell, and a bonded neighbour is any atom within about 1.3 times the sum of the covalent radii, which at a saddle can be a mere contact. Energies count from the surface before the step, with any arriving gas far away. An imaginary wavenumber is from DFT's curvature along a direction that the optimiser's model gave, so its size is a lower limit. Bader's charges are left out where their basins were doubtful, and on a slab with covalent bonds between like atoms, where their signs can mislead. Löwdin's are on another scale, and are too positive by the electrons that their orbitals miss, as their mean shows. Where a molecule has no bound empty level, its LUMO is a state of its box. The dipole is the whole cell's, and is positive where its positive end is on top.", "in_order": [{"state": "the surface before the step", "is": "a minimum", "energy_eV": 0.0, "lengths_Å": {"Al65–I68": 3.94, "Al63–I68": 2.64}, "bonded_neighbours_Å": {"Al63": "I68 2.64, 9 Al at 2.78 to 3.02", "Al65": "I66 2.50, I67 2.62, Al52 2.63, Al53 2.64, Al49 3.15", "I68": "Al63 2.64"}, "loewdin_charges_e": {"Al63": 0.09, "Al65": 0.25, "I68": -0.13, "mean of all atoms": 0.05}, "work_function_eV": 4.91, "dipole_e_Å": -0.51}, {"state": "the path's start", "is": "a minimum", "energy_eV": 0.0, "lengths_Å": {"Al65–I68": 3.94, "Al63–I68": 2.64}}, {"state": "the saddle", "is": "a saddle", "energy_eV": 0.01, "lengths_Å": {"Al65–I68": 3.55, "Al63–I68": 2.68}, "angles_deg": {"Al63–I68–Al65": 91}, "imaginary_wavenumber_per_cm": 46, "bonded_neighbours_Å": {"Al63": "I68 2.68, 9 Al at 2.78 to 3.00", "Al65": "I66 2.51, I67 2.61, Al52 2.60, Al53 2.72", "I68": "Al63 2.68"}, "loewdin_charges_e": {"Al63": 0.08, "Al65": 0.25, "I68": -0.1, "mean of all atoms": 0.05}, "work_function_eV": 4.88, "dipole_e_Å": -0.5}, {"state": "the path's end", "is": "a minimum", "energy_eV": -0.32, "lengths_Å": {"Al65–I68": 2.59, "Al63–I68": 3.13}, "bonded_neighbours_Å": {"Al63": "9 Al at 2.79 to 2.93, I68 3.13", "Al65": "Al52 2.54, I67 2.59, I68 2.59, I66 2.60", "I68": "Al65 2.59, Al63 3.13"}, "loewdin_charges_e": {"Al63": 0.08, "Al65": 0.29, "I68": -0.02, "mean of all atoms": 0.05}, "work_function_eV": 4.73, "dipole_e_Å": -0.43, "other_bonds_since_the_reactants": "Al49–I66 formed, and Al53–Al65 parted"}, {"state": "the surface after the step", "is": "a minimum", "bonded_neighbours_Å": {"Al63": "9 Al at 2.80 to 2.90, I70 2.89"}, "loewdin_charges_e": {"Al63": 0.09, "mean of all atoms": 0.05}, "work_function_eV": 4.64, "dipole_e_Å": -0.35}, {"state": "the leaving gas", "is": "a molecule of AlI₃", "lengths_Å": {"Al65–I68": 2.45}, "bonded_neighbours_Å": {"Al65": "I67 2.45, I68 2.45, I66 2.45", "I68": "Al65 2.45"}, "bader_charges_e": {"Al65": 2.18, "I68": -0.73}, "loewdin_charges_e": {"Al65": 0.53, "I68": -0.1, "mean of all atoms": 0.06}, "homo_lumo_gap_eV": {"r²SCAN+rVV10": 4.54}}]}, "structures": {"about": "Positions in Å of the reacting groups and the atoms that hold them, with the vacuum along +z. The minima and saddles are r²SCAN+rVV10's. The slab is periodic in its plane, so two bonded atoms may be printed a cell apart.", "the path's start": "Al49 -0.02 6.51 12.88; Al52 1.38 4.03 12.81; Al53 2.87 6.60 12.92; Al56 4.22 4.09 13.04; Al63 0.01 1.61 13.11; Al65 1.94 5.32 15.03; I66 0.48 6.39 16.75; I67 3.94 3.94 16.00; I68 -0.13 2.05 15.71", "the saddle": "Al49 -0.02 6.51 12.88; Al52 1.38 4.03 12.78; Al53 2.84 6.57 12.93; Al56 4.23 4.09 13.03; Al63 0.01 1.60 13.09; Al65 1.89 5.17 15.06; I66 0.53 6.46 16.72; I67 3.99 3.94 16.02; I68 -0.03 2.25 15.69", "the path's end": "Al49 -0.01 6.52 13.00; Al52 1.41 4.08 12.77; Al53 2.82 6.54 12.84; Al56 4.23 4.09 12.98; Al63 0.00 1.60 12.98; Al65 1.36 4.03 15.30; I66 0.33 6.29 16.07; I67 3.81 3.83 16.09; I68 -0.12 2.04 16.08"}, "notes_on_the_results": {"doubts": ["Another form of this site took a further ligand with no barrier as DFT relaxed it, and ended 0.31 eV below the one that is used."]}, "run_times": ["search for an adatom's site with the learned potential PET-MAD and D3(BJ), 2 runs (71 atoms): 319 to 640 s each on 16 vCPUs (AMD EPYC, Intel Xeon).", "r²SCAN+rVV10 relaxation, with the learned potential PET-MAD choosing the steps, 13 runs (67 to 71 atoms): 42 to 381 s each on 16 vCPUs (AMD EPYC, AMD EPYC 9755, Intel Xeon, Intel Xeon 6975P-C).", "r²SCAN+rVV10 single point, with a search for lower electronic states, 16 runs (67 to 71 atoms): 110 to 430 s each on 16 vCPUs (AMD EPYC, AMD EPYC 9755, AMD EPYC 9R45, Intel Xeon).", "r²SCAN+rVV10 relaxations of a molecule in the DFT code, from several shapes and spins (4 atoms): 125 s on 8 vCPUs (Intel Xeon).", "starts for a second search with the learned potential PET-MAD and D3(BJ), 2 runs (71 atoms): 315 s each on 8 vCPUs (AMD EPYC).", "searches for saddles and their ends with a learned potential, and not DFT, 2 runs (71 atoms): 19 to 31 s each on one shared H100.", "single points on a second search's paths with the learned potential PET-MAD and D3(BJ), 2 runs (71 atoms): 52 to 63 s each on 4 vCPUs (AMD EPYC).", "search for the step's paths with the learned potential PET-MAD and D3(BJ), 2 runs (71 atoms): 448 to 1,100 s each on 16 vCPUs (AMD EPYC, Intel Xeon).", "r²SCAN+rVV10 search for saddles and their ends in the DFT code, with the learned potential PET-MAD choosing the steps (71 atoms): 401 s on 16 vCPUs (AMD EPYC).", "relaxations with the learned potential PET-MAD and D3(BJ) (67 atoms): 514 s on 8 vCPUs (AMD EPYC).", "r²SCAN+rVV10 relaxation of a molecule in the DFT code, with the learned potential PET-MAD choosing the steps, 2 runs (4 atoms): 57 to 64 s each on 8 vCPUs (Intel Xeon).", "r²SCAN+rVV10 single point of a molecule in the DFT code, with a search for lower electronic states, 2 runs (4 atoms): 80 to 82 s each on 8 vCPUs (Intel Xeon).", "rev-vdW-DF2 single point of a molecule in the DFT code, with a search for lower electronic states (4 atoms): 18 s on 8 vCPUs (Intel Xeon).", "RPBE single point of a molecule in the DFT code, with a search for lower electronic states (4 atoms): 26 s on 8 vCPUs (Intel Xeon).", "rev-vdW-DF2 single point, with a search for lower electronic states, 2 runs (71 atoms): 109 to 114 s each on 16 vCPUs (AMD EPYC).", "RPBE single point, with a search for lower electronic states, 2 runs (71 atoms): 55 to 182 s each on 16 vCPUs (AMD EPYC, Intel Xeon).", "rev-vdW-DF2 single points on 3 structures in the DFT code, with a search for lower electronic states (71 atoms): 582 s on 16 vCPUs (Intel Xeon).", "RPBE single points on 3 structures in the DFT code, with a search for lower electronic states (71 atoms): 226 s on 16 vCPUs (Intel Xeon).", "r²SCAN+rVV10 force constants by finite differences in the DFT code, 4 runs (67 to 71 atoms): 215 to 538 s each on 16 vCPUs (AMD EPYC).", "r²SCAN+rVV10 force constants by finite differences in the DFT code (4 atoms): 81 s on 8 vCPUs (Intel Xeon)."]}